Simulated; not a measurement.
{"formula": "Li2Sn(OH)6·2H2O", "space_group": "P2_1/c", "property": "large polarons", "method": {"name": "r²SCAN+rVV10, by Fröhlich's model and Feynman's solution of it, from the band masses, the Born charges and the vibrations at Γ, with the response to a field in r²SCAN", "program": "dft", "known_error": "In our tests on six simple semiconductors and halides, the electrons' coupling lay within 20% of the value that follows from measurements in five (listed by Devreese, arXiv:cond-mat/0004497) and was half of it in CuCl (whose measured phonon we took from memory), and holes, edges of d or f bands and compounds of Pb, Bi or Po weren't tested."}, "notes": ["Spin–orbit coupling is left out. Where an edge is made of the levels of Sn, other than s levels, it can change that carrier's mass severalfold, and the other values change with the mass.", "Masses are in electron masses, at the polar phonons' energy from each band edge, and α is the Fröhlich coupling. The model leaves out short-range forces, which can trap a carrier whatever its α.", "Here k is in the reciprocal vectors of the cell that is given.", "The remaining notes are on the crystal's structure and ground state.", "The gap in r²SCAN+rVV10 is typically 20 to 30% too narrow, by our tests."], "caution": "Some of these results are doubtful; see the notes after them.", "structure": {"cell": {"a": 6.043, "b": 10.284, "c": 5.957, "beta": 117.98}, "sites": [["Li", "4e", 0.3274, 0.0665, 0.655], ["Sn", "2a", 0, 0, 0], ["O", "4e", 0.0896, 0.1165, 0.7721], ["O", "4e", 0.2111, 0.1202, 0.3074], ["O", "4e", 0.3261, 0.6057, 0.6051], ["O", "4e", 0.3497, 0.6281, 0.1792], ["H", "4e", 0.0646, 0.6227, 0.8894], ["H", "4e", 0.1507, 0.2103, 0.2885], ["H", "4e", 0.3014, 0.6972, 0.6328], ["H", "4e", 0.3594, 0.6242, 0.3515], ["H", "4e", 0.477, 0.1314, 0.3036]], "relaxed_in": "r²SCAN+rVV10", "starting_structure": "a measured one from the Crystallography Open Database"}, "values": {"electron_frohlich_coupling": 2.13, "electron_polaron_binding_meV": 177, "electron_polaron_mass_m_e": 0.78, "hole_frohlich_coupling": 9.18, "hole_polaron_binding_meV": null, "hole_polaron_mass_m_e": null, "mean_longitudinal_polar_phonon_meV": 81}, "ground_state": {"method": "r²SCAN+rVV10", "program": "dft", "energy_above_hull_meV_per_atom": 0, "magnetic_order": "none"}, "notes_on_the_results": {"notes": ["ε∞ is 2.56 and ε₀ is 5.60, and 1/ε∞ − 1/ε₀, as a mean over directions, is 0.211. The longitudinal polar modes that screen most lie between 30 and 377 meV. One mean stands for them only roughly.", "Electrons, at Γ: the conductivity mass is 0.52, and α uses ⟨√m⟩² = 0.52. Summed over the polar modes, α is 2.13, and with a mean phonon of 81 meV the length √(ħ/2mω) is 9.6 Å. The polaron is bound by 177 meV, and its mass is 0.78.", "Holes, at the zone-boundary point k = (0.5, 0, 0): the conductivity mass is 8.2, and α uses ⟨√m⟩² = 9.5. Summed over the polar modes, α is 9.18, and with a mean phonon of 81 meV the length √(ħ/2mω) is 2.2 Å. The polaron is bound by 958 meV, and its mass is 700. The polaron's binding and mass count as no value, since so strongly coupled a carrier may well trap itself and hop, which a large polaron's model doesn't describe."]}, "run_times": {"this_property": ["r²SCAN+rVV10 finite-difference Γ-point phonons with their ground state (42 atoms, 32 k-points): 6.0 min on 16 vCPUs (AMD EPYC).", "r²SCAN DFPT permittivity and Born charges with their ground state (42 atoms, 32 k-points, further k-points of its own for the field's response): 17 s on 16 vCPUs (AMD EPYC).", "r²SCAN+rVV10 single point with band energies, 5 runs (42 atoms, 32 k-points): from 5 s (bands at 6 k-points) to 17 s (bands at 105 k-points) on 16 vCPUs (AMD EPYC), summing to 46 s.", "Together these used 1.9 vCPU-hours."]}}